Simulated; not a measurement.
{"formula": "Au2In", "space_group": "I4/mmm", "property": "surface energy and work function", "of": {"face": "(1 1 0)", "termination": "Au2In, with Au2In at 2.63 Å beneath it as cut"}, "method": {"name": "r²SCAN on a slab", "program": "dft", "known_error": "In our r²SCAN tests, work functions were 0.2 eV too low on average and up to 0.7 (37 faces of 16 crystals), and five elements' mean surface energies within 21% of measurement; compounds' are untested."}, "notes": ["The surface stress is rough: in our test on one face of a metal, it went from 0.8 to 1.9 N/m with the mesh and the thickness.", "The cut breaks 18.0 Au–In (2.98 Å) and 9.0 Au–Au (2.98 Å) bonds per nm², for the two new faces together.", "The slab is bare and stoichiometric. A learned potential (PET-OMat) chose its cut and starting positions, from which r²SCAN relaxed it. A reconstruction may have been missed, and no other thickness was tried.", "The values leave out spin–orbit coupling."], "values": {"surface_energy_J_per_m2": 0.46, "work_function_eV": 4.65, "tensile_surface_stress_averaged_over_directions_N_per_m": 2.5, "outer_atoms_move_out_from_slab_middle_A": {"Au": 0.0, "In": 0.04}}, "structure": {"cell": {"a": 3.716, "c": 8.435}, "sites": [["Au", "4e", 0, 0, 0.3334], ["In", "2a", 0, 0, 0]], "relaxed_in": "r²SCAN", "starting_structure": "a calculated one, made by putting other elements into a structure from the Materials Project or the Crystallography Open Database and relaxing it with the learned potential PET-OMat", "slab": {"atoms": 18, "thickness_A": 15.8, "surface_cell": {"a": 4.97, "b": 4.97, "gamma": 116.1}}}, "ground_state": {"method": "r²SCAN", "program": "dft", "energy_above_hull_meV_per_atom": 11, "magnetic_order": "none"}, "run_times": {"this_property": ["The learned potential PET-OMat, first guess at the structure, which DFT may not use (3 atoms): 8 s on 4 vCPUs (AMD EPYC).", "The learned potential PET-OMat, screening and relaxations of candidate slabs, 3 runs (at most 112 atoms): from 39 s (1 face) to 4.0 min (13 faces) on 16 vCPUs (AMD EPYC), summing to 5.4 min.", "r²SCAN relaxation in a fixed cell, 4 runs (cell with vacuum): from 13 s (18 atoms, 64 k-points, 5 steps) to 2.1 min (24 atoms, 50 k-points, 11 steps) on 16 vCPUs, summing to 3.8 min.", "r²SCAN single point, 5 runs: from 25 s (6 atoms, 1,760 k-points) to 3.1 min (30 atoms, 88 k-points, cell with vacuum) on 16 vCPUs, summing to 5.7 min.", "r²SCAN single point, 3 runs: from 34 s (3 atoms, 3,025 k-points) to 48 s (12 atoms, 225 k-points, cell with vacuum) on 4 vCPUs (Intel Xeon), summing to 2.0 min.", "Together these used 4.1 vCPU-hours.", "These runs were for 4 cuts of its faces together."]}}